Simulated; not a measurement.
{"material": "amorphous SiO₂/largely crystalline HfO₂ with an oxide layer of 75% Ga and 25% Y", "family": "dipole layers between amorphous silica and largely crystalline hafnia", "design": {"dopant": "Ga", "codopant": "Y", "share": 25}, "added_cations_1e14_per_cm2": {"Ga": 5.44, "Y": 1.81}, "method": "Learned potentials made this structure. NEP89 quenched the two films, and PET-MAD relaxed them, and then, with every mass set to 25 u, melted the middle of the stack at 5000 K, held it at 3200 K for 4.5 ps, cooled it to 1400 K in 9 ps and then to 100 K, and relaxed it. r²SCAN at 500 eV (PAW, Γ point, dipole correction) then relaxed it for up to 12 steps, towards 0.12 eV/Å. Atoms tagged 0 stayed where the potentials put them, and those tagged 2 moved as one body. The undoped stacks' and crystalline oxides' values were calculated beforehand in the DFT code, with the same PAW files. A threshold shift is the vacuum step of a blank, which is the same stack with a layer of HfO₂, less this stack's.", "check_against_measurements": "This method missed its check: for six elements, differences between mean shifts were 0.32 V off, where 0.25 was allowed and predicting no change gives 0.44. That supports a large change's direction, and not its size. The other quantities are unchecked. No measured shift was compared for Ga. Measured with Y alone, in other stacks: −0.14 V for 0.1 nm of its oxide, and −0.22 V for 0.7 nm (Zheng et al., IEEE Transactions on Electron Devices, 2022).", "limits": "There is no silicon channel, gate metal or fixed charge, and the layer was put at the interface by hand. The potentials have no explicit long-range electrostatics. PET-MAD's energies favour large dipoles more than r²SCAN's do, so it probably exaggerates differences between layers. The slab's free faces can set its gap. The melt's height is fixed by an assumed volume for each oxide, which the added thickness mostly repeats.", "note": "This is one small glass. Its step scatters from glass to glass by 0.6 to 1.2 V, depending on the layer, so only the mean of many is a prediction. A state's shares are as the DFT code divides it among the atoms, and another division would give other shares.", "zero_of_the_shifts": "The blank only adds HfO₂ to HfO₂, which should shift nothing, yet its vacuum step lies 0.26 ± 0.05 V from that of the stack with no layer, for an unknown cause. So the zero of these shifts is unsure by about that much, and those from the blank were mostly more negative than the measured ones. This layer's mean shift is negative from the blank and positive from the stack with no layer, so the calculation doesn't show which way it moves a threshold.", "threshold_shift_of_all_cells_V": {"mean": -0.03, "standard_error": 0.063, "cells": 128, "mean_from_the_stack_with_no_layer": 0.234}, "r2SCAN": {"vacuum_step_hafnia_less_silica_eV": -0.739, "slab_gap_eV": 3.678, "highest_filled_state_shares": {"Si": 0.0, "O": 0.95, "Hf": 0.05, "Ga": 0.0, "Y": 0.0}, "lowest_empty_state_shares": {"Si": 0.03, "O": 0.59, "Hf": 0.14, "Ga": 0.23, "Y": 0.01}, "threshold_shift_V": -0.867, "largest_force_left_eV_per_angstrom": 0.096, "dopants": {"Ga": {"effective_coordination_number": 4.18, "oxygen_bond_angstrom": 1.865, "share_of_its_oxygens_on_Si": 0.4, "share_of_its_oxygens_on_Hf": 0.65}, "Y": {"effective_coordination_number": 5.26, "oxygen_bond_angstrom": 2.219, "share_of_its_oxygens_on_Si": 0.17, "share_of_its_oxygens_on_Hf": 0.67}}, "Si_O_Si_bridges": 42, "oxygens_on_one_Si": 12, "O_O_bonds": 0}, "structure_from_the_learned_potentials": {"cell_angstrom": [10.5, 10.5, 29.0], "elements": "Si Si O O Si O O Si O Si Si Si O O O O Si Si O O O O Si O O O O O Si O Si O O O O O Si O Si O Si O O O O O O O O O Si O Si Si Si Si O Si O O O O O Si Si O O O O O O Si O Hf O Hf O O O O O O O O O Hf O Hf Hf O O O O O O Hf Hf O Hf Hf O O O O O O Hf Hf O Hf Hf Hf O O Hf O Hf O O Hf O Hf O O Hf Hf O Hf O O O O O O Hf O O O O Hf O Hf O O O Ga O Ga Ga Y O Ga O O O Ga O O O O Y Ga O O", "tags": "01100001000110100010110101011010010101101011100000010111000111101101010122212111112121121221121211112112222111212221222222221211222111221122111111111111111111111111", "positions_angstrom": [[4.136, 7.156, 6.413], [7.01, 10.036, 11.906], [7.775, 2.761, 11.336], [8.192, 3.64, 8.731], [0.783, 10.255, 6.065], [3.46, 0.611, 9.097], [5.888, 6.121, 8.632], [4.901, 6.149, 11.785], [10.328, 5.417, 8.01], [1.398, 2.364, 6.559], [1.23, 7.497, 5.984], [7.961, 5.617, 12.016], [7.966, 9.391, 10.758], [1.045, 3.868, 6.135], [2.839, 2.745, 10.43], [9.166, 0.664, 8.93], [3.33, 0.616, 7.49], [4.938, 7.411, 9.028], [6.345, 5.424, 11.992], [4.761, 0.127, 6.95], [5.615, 2.631, 12.953], [5.569, 3.756, 16.025], [5.347, 4.935, 7.61], [3.19, 0.314, 11.682], [4.253, 4.158, 8.519], [5.818, 9.111, 12.614], [7.31, 9.97, 7.166], [1.206, 6.564, 10.064], [8.964, 8.129, 10.807], [4.71, 5.647, 6.294], [8.685, 3.528, 10.244], [0.608, 2.029, 7.94], [0.932, 1.259, 5.43], [1.088, 0.723, 10.19], [3.703, 7.352, 7.972], [3.927, 5.008, 11.148], [5.804, 9.42, 7.234], [5.456, 3.0, 10.34], [10.334, 4.991, 13.65], [8.168, 1.87, 6.785], [10.482, 1.527, 9.337], [9.794, 10.191, 6.661], [7.926, 0.103, 13.089], [6.167, 0.7, 11.18], [2.297, 7.895, 12.082], [0.265, 6.257, 5.541], [1.03, 7.616, 7.614], [5.348, 8.243, 6.166], [2.071, 10.156, 7.083], [5.714, 8.797, 8.738], [7.937, 3.423, 7.158], [10.116, 2.798, 10.254], [8.584, 0.428, 7.408], [2.649, 1.12, 10.392], [4.073, 3.757, 10.093], [0.996, 7.123, 11.588], [6.418, 3.913, 6.981], [10.377, 4.962, 6.448], [2.784, 7.264, 5.556], [4.717, 7.385, 10.652], [10.382, 8.312, 11.568], [8.747, 5.055, 10.724], [5.654, 6.859, 15.718], [0.256, 6.779, 8.779], [6.24, 2.28, 11.538], [8.128, 7.201, 11.854], [2.973, 2.084, 6.86], [9.392, 7.558, 9.33], [0.846, 8.879, 5.214], [0.608, 5.847, 12.5], [8.918, 4.305, 6.203], [6.828, 2.777, 16.426], [3.604, 0.34, 23.722], [10.224, 7.337, 22.258], [6.09, 2.088, 21.958], [7.146, 7.862, 16.976], [6.088, 5.587, 21.966], [0.007, 9.156, 18.103], [2.296, 7.646, 19.786], [7.465, 4.147, 19.618], [0.241, 5.895, 17.987], [2.468, 6.375, 16.611], [0.839, 9.086, 21.966], [8.925, 8.009, 16.134], [0.837, 5.588, 21.972], [4.254, 5.501, 16.138], [3.251, 1.695, 14.845], [2.311, 2.088, 23.35], [6.18, 0.162, 18.42], [8.853, 3.836, 23.727], [8.814, 2.093, 21.763], [5.011, 7.292, 20.149], [5.394, 8.858, 18.056], [3.567, 2.095, 21.766], [2.298, 3.198, 18.982], [10.224, 3.838, 22.255], [0.852, 2.027, 19.558], [7.847, 9.473, 18.014], [3.848, 8.867, 19.528], [5.779, 5.459, 19.543], [6.089, 9.087, 21.963], [7.54, 0.495, 19.902], [10.128, 0.437, 20.205], [3.565, 9.086, 21.77], [3.602, 3.837, 23.725], [8.811, 5.587, 21.77], [2.31, 5.586, 23.355], [9.082, 9.366, 19.634], [0.003, 5.717, 15.055], [8.317, 2.357, 19.65], [2.31, 9.086, 23.354], [3.72, 9.11, 12.469], [8.853, 0.34, 23.717], [8.851, 7.337, 23.728], [7.559, 9.086, 23.351], [8.726, 4.973, 13.292], [10.227, 0.338, 22.25], [6.412, 3.836, 23.776], [3.562, 5.587, 21.768], [7.561, 2.088, 23.347], [3.602, 7.337, 23.723], [4.977, 0.338, 22.252], [6.414, 0.339, 23.776], [1.162, 3.836, 23.782], [3.797, 2.057, 19.444], [7.559, 5.586, 23.353], [4.672, 5.32, 17.993], [1.34, 7.625, 18.177], [1.164, 0.338, 23.776], [1.161, 7.34, 23.786], [6.411, 7.338, 23.779], [9.803, 2.035, 18.2], [2.324, 0.678, 19.667], [4.912, 0.219, 20.037], [4.973, 3.837, 22.251], [8.813, 9.084, 21.768], [6.5, 9.238, 15.432], [3.782, 9.299, 14.504], [0.839, 2.089, 21.963], [4.974, 7.335, 22.252], [4.261, 1.015, 17.598], [3.06, 10.462, 16.192], [9.897, 7.542, 20.074], [4.917, 3.682, 20.139], [1.396, 3.461, 16.322], [7.42, 0.173, 14.794], [1.096, 0.113, 15.989], [4.839, 2.698, 14.556], [9.95, 9.525, 16.37], [10.05, 2.244, 16.034], [8.944, 0.412, 15.744], [2.132, 3.202, 14.63], [7.32, 6.526, 18.492], [2.809, 9.007, 17.599], [4.538, 6.971, 13.149], [0.985, 5.24, 16.472], [6.319, 1.546, 15.408], [6.854, 2.102, 17.933], [10.065, 3.604, 20.168], [3.592, 4.301, 14.544], [9.168, 5.587, 19.45], [5.412, 8.174, 14.405], [0.48, 3.454, 13.785], [8.256, 3.364, 16.085]]}, "structure_after_r2SCAN": {"cell_angstrom": [10.5, 10.5, 29.0], "elements": "Si Si O O Si O O Si O Si Si Si O O O O Si Si O O O O Si O O O O O Si O Si O O O O O Si O Si O Si O O O O O O O O O Si O Si Si Si Si O Si O O O O O Si Si O O O O O O Si O Hf O Hf O O O O O O O O O Hf O Hf Hf O O O O O O Hf Hf O Hf Hf O O O O O O Hf Hf O Hf Hf Hf O O Hf O Hf O O Hf O Hf O O Hf Hf O Hf O O O O O O Hf O O O O Hf O Hf O O O Ga O Ga Ga Y O Ga O O O Ga O O O O Y Ga O O", "tags": "01100001000110100010110101011010010101101011100000010111000111101101010122212111112121121221121211112112222111212221222222221211222111221122111111111111111111111111", "positions_angstrom": [[4.136, 7.156, 6.413], [7.125, 10.042, 11.816], [7.841, 2.765, 11.3], [8.192, 3.64, 8.731], [0.783, 10.255, 6.065], [3.46, 0.611, 9.097], [5.888, 6.121, 8.632], [5.024, 6.119, 11.787], [10.328, 5.417, 8.01], [1.398, 2.364, 6.559], [1.23, 7.497, 5.984], [8.098, 5.597, 12.057], [8.052, 9.329, 10.7], [1.045, 3.868, 6.135], [2.908, 2.72, 10.478], [9.166, 0.664, 8.93], [3.33, 0.616, 7.49], [4.938, 7.411, 9.028], [6.476, 5.409, 12.006], [4.761, 0.127, 6.95], [5.685, 2.534, 12.856], [5.908, 3.762, 15.938], [5.347, 4.935, 7.61], [3.242, 0.248, 11.667], [4.253, 4.158, 8.519], [5.97, 9.105, 12.55], [7.31, 9.97, 7.166], [1.271, 6.57, 10.016], [9.058, 8.093, 10.844], [4.71, 5.647, 6.294], [8.742, 3.549, 10.222], [0.608, 2.029, 7.94], [0.932, 1.259, 5.43], [1.107, 0.72, 10.197], [3.703, 7.352, 7.972], [4.052, 4.977, 11.156], [5.804, 9.42, 7.234], [5.527, 2.965, 10.257], [10.538, 4.939, 13.611], [8.168, 1.87, 6.785], [10.498, 1.516, 9.339], [9.794, 10.191, 6.661], [8.07, 0.165, 12.938], [6.271, 0.666, 11.039], [2.414, 7.85, 12.079], [0.265, 6.257, 5.541], [1.03, 7.616, 7.614], [5.348, 8.243, 6.166], [2.071, 10.156, 7.083], [5.714, 8.797, 8.738], [7.937, 3.423, 7.158], [10.167, 2.816, 10.226], [8.584, 0.428, 7.408], [2.675, 1.097, 10.412], [4.135, 3.728, 10.093], [1.112, 7.1, 11.555], [6.418, 3.913, 6.981], [10.377, 4.962, 6.448], [2.784, 7.264, 5.556], [4.78, 7.372, 10.661], [10.496, 8.291, 11.557], [8.825, 5.071, 10.713], [5.998, 6.856, 15.584], [0.256, 6.779, 8.779], [6.322, 2.236, 11.445], [8.264, 7.189, 11.944], [2.973, 2.084, 6.86], [9.413, 7.526, 9.353], [0.846, 8.879, 5.214], [0.744, 5.799, 12.425], [8.918, 4.305, 6.203], [7.178, 2.783, 16.312], [4.075, 0.345, 23.585], [10.695, 7.343, 22.122], [6.561, 2.094, 21.822], [7.509, 7.843, 16.839], [6.559, 5.593, 21.829], [0.371, 9.131, 17.942], [2.744, 7.615, 19.677], [7.883, 4.146, 19.5], [0.642, 5.867, 17.903], [2.811, 6.386, 16.485], [1.31, 9.092, 21.83], [9.26, 8.002, 15.958], [1.307, 5.594, 21.835], [4.596, 5.514, 16.027], [3.53, 1.687, 14.792], [2.782, 2.094, 23.214], [6.593, 0.153, 18.282], [9.324, 3.842, 23.59], [9.284, 2.099, 21.626], [5.465, 7.313, 20.022], [5.78, 8.859, 17.922], [4.037, 2.1, 21.63], [2.734, 3.2, 18.855], [10.695, 3.843, 22.119], [1.274, 2.037, 19.414], [8.235, 9.442, 17.88], [4.259, 8.862, 19.408], [6.186, 5.47, 19.409], [6.56, 9.092, 21.826], [7.985, 0.486, 19.751], [10.582, 0.419, 20.058], [4.036, 9.091, 21.633], [4.073, 3.843, 23.588], [9.282, 5.592, 21.634], [2.781, 5.592, 23.218], [9.501, 9.376, 19.495], [0.28, 5.669, 15.0], [8.733, 2.36, 19.535], [2.781, 9.092, 23.217], [3.861, 9.055, 12.426], [9.324, 0.346, 23.58], [9.322, 7.343, 23.592], [8.03, 9.092, 23.214], [8.915, 4.92, 13.284], [10.698, 0.344, 22.113], [6.882, 3.842, 23.64], [4.032, 5.592, 21.632], [8.032, 2.094, 23.21], [4.072, 7.342, 23.587], [5.448, 0.344, 22.116], [6.885, 0.345, 23.64], [1.632, 3.842, 23.646], [4.233, 2.062, 19.314], [8.03, 5.592, 23.217], [5.052, 5.38, 17.87], [1.71, 7.612, 18.115], [1.635, 0.344, 23.64], [1.632, 7.345, 23.65], [6.882, 7.344, 23.642], [10.196, 2.024, 18.072], [2.756, 0.689, 19.552], [5.356, 0.223, 19.903], [5.444, 3.843, 22.114], [9.284, 9.089, 21.632], [6.797, 9.247, 15.319], [4.013, 9.285, 14.45], [1.31, 2.095, 21.826], [5.445, 7.341, 22.116], [4.644, 1.0, 17.462], [3.377, 10.46, 16.117], [10.382, 7.555, 19.924], [5.355, 3.686, 19.998], [1.728, 3.442, 16.24], [7.723, 0.172, 14.68], [1.412, 0.111, 15.891], [5.119, 2.674, 14.536], [10.294, 9.503, 16.215], [10.394, 2.208, 15.908], [9.281, 0.385, 15.564], [2.426, 3.199, 14.537], [7.729, 6.519, 18.358], [3.162, 9.001, 17.504], [4.692, 6.962, 13.141], [1.344, 5.229, 16.375], [6.649, 1.559, 15.304], [7.228, 2.114, 17.819], [10.496, 3.605, 20.029], [3.892, 4.29, 14.467], [9.568, 5.597, 19.343], [5.669, 8.196, 14.323], [0.733, 3.417, 13.722], [8.608, 3.352, 15.948]]}, "run_times": ["melt and quench of 2 cells with the learned potential PET-MAD, 64 runs (164 atoms): 2,656 to 9,174 s each on 4 vCPUs (AMD EPYC, Intel Xeon).", "r²SCAN relaxation, 128 runs (164 atoms): 116 to 869 s each on 16 vCPUs (AMD EPYC, Intel Xeon).", "HSE06 single point, 4 runs (164 atoms): 796 to 1,583 s each on 16 vCPUs (Intel Xeon)."]}